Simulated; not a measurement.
{"formula": "Mn4CoZnN2", "space_group": "P-6m2", "property": "magnetic moments under pressure", "method": {"name": "r²SCAN, from cells of slightly less and more volume with the shape and atoms relaxed, at 0 K", "program": "dft", "known_error": "In our tests of r²SCAN on three strongly magnetic metals, the net moment's fall with pressure was within 12% of the measured one in two of them, but three times too small in YFe₂, and in 29 crystals whose d ln m/d ln V was 1 or more, another meta-GGA found no magnetic order in half, and typically differed by a factor of two in the rest."}, "notes": ["r²SCAN can give V, Cr or Mn moments that are too large, or that the real metal lacks, and may then make it far too soft. In one test, on ten metals in which a third or more of the atoms were of those elements and had at least 1 μB, three bulk moduli were 24 to 43% below the measured ones, and the rest within 18%.", "The remaining notes are on the crystal's structure and ground state.", "r²SCAN can give a metal moments that are too large, or that the real one lacks, and can choose the wrong order.", "r²SCAN's large moments on Mn made several metals' volumes over 5% too large in our tests."], "caution": "The crystal's structure or ground state is in some doubt; see the notes after the results.", "structure": {"cell": {"a": 2.842, "c": 12.908}, "sites": [["Mn", "2g", 0, 0, 0.3337], ["Mn", "2h", "1/3", "2/3", 0.151], ["Co", "1a", 0, 0, 0], ["Zn", "1d", "1/3", "2/3", 0.5], ["N", "2i", "2/3", "1/3", 0.2456]], "relaxed_in": "r²SCAN", "starting_structure": "a calculated one from the Open Quantum Materials Database"}, "values": {"log_moment_slope_with_log_volume": 0.8, "hydrostatic_bulk_modulus_GPa": 124}, "ground_state": {"method": "r²SCAN", "program": "dft", "energy_above_hull_meV_per_atom": 115, "magnetic_order": "antiferromagnetic"}, "notes_on_the_results": {"notes": ["With 2% less and more volume (steps of 0.02 in ln V), and the shape and atoms relaxed, in the same magnetic order, the pressure changes by +2.59 and −2.36 GPa, which is a bulk modulus of 124 GPa. Each 1% of volume changes a by 0.36% and c by 0.28%.", "The integral of the spin density's size, which is 2.03 μB per atom, changes by −1.64% when squeezed and by +1.57% when stretched, so d ln m/d ln V is 0.80.", "The remaining notes are on the crystal's structure and ground state.", "In its magnetic order, a distortion strains the crystal by up to 0.5% and shifts atoms by up to 0.08 Å, which is averaged out in the structure that is given."]}, "run_times": {"this_property": ["r²SCAN relaxation in a fixed cell, 6 runs (16 atoms, 480 k-points, spin-polarised): from 26 s (2 steps) to 84 s (4 steps) on 16 vCPUs, summing to 5.2 min."]}}